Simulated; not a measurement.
{"formula": "Cu4ZnFeGe2S8", "space_group": "Amm2", "property": "refractive index and optical absorption", "method": {"name": "r²SCAN by independent particles, moved to HSE06's gap, without excitons, local fields, phonons or spin–orbit coupling", "program": "dft", "known_error": "We have no test on magnets, and in our tests on 54 other crystals with direct gaps over 1.2 eV, it missed the refractive index measured below the gap by 3% on average."}, "notes": ["In a magnet one shift for all transitions is crude, and those within an ion's own shell, which colour many such crystals, are missing.", "HSE06 can open a false gap in a magnetic chalcogenide, pnictide or intermetallic compound of V, Cr, Fe, Co or Ni that is really a metal, or make a real gap far too wide: in one of our tests three times the measured one.", "The onsets share the error of HSE06's gap. In our tests on 44 magnetic insulators of 3d metals, HSE06 missed the measured gap, mostly an edge of absorption, by 0.7 eV on average, and was usually too wide.", "The remaining notes are on the crystal's structure and ground state.", "r²SCAN can choose the wrong magnetic order, or give one to a crystal that really has none."], "caution": "The crystal's structure or ground state is in some doubt; see the notes after the results.", "values": {"refractive_index_at_long_wavelengths": 2.8, "electronic_permittivity": 7.82, "refractive_index_at_589_nm": 3.51, "refractive_index_at_589_nm_by_polarisation": {"along a": 3.42, "along b": 3.49, "along c": 3.61}, "birefringence_at_long_wavelengths": 0.101, "birefringence_at_589_nm": 0.216, "abbe_number": null, "onset_of_direct_absorption_at_1_per_μm_eV": 1.89, "onset_above_band_gap_eV": 0.02, "onset_of_direct_absorption_at_10_per_μm_eV": 2.11, "direct_absorption_at_589_nm_per_μm": 9.8, "efficiency_of_an_ideal_solar_cell_0.5_μm_thick_by_direct_absorption_percent": 24.8}, "structure": {"cell": {"a": 7.487, "b": 7.488, "c": 10.534}, "sites": [["Cu", "8f", 0.2512, 0.2492, 0], ["Zn", "2a", 0, 0, 0.2499], ["Fe", "2b", 0.5, 0, 0.7504], ["Ge", "2a", 0, 0, 0.7513], ["Ge", "2b", 0.5, 0, 0.2488], ["S", "4c", 0.2459, 0, 0.8761], ["S", "4c", 0.258, 0, 0.3769], ["S", "4d", 0, 0.2422, 0.6224], ["S", "4e", 0.5, 0.2457, 0.1248]], "relaxed_in": "r²SCAN", "starting_structure": "a calculated one from the Materials Project"}, "ground_state": {"method": "r²SCAN", "program": "dft", "energy_above_hull_meV_per_atom": 2, "magnetic_order": "antiferromagnetic"}, "notes_on_the_results": {"notes": ["Every transition is moved up by 0.88 eV, which makes the least direct gap 1.87 eV, as in HSE06. That is also its band gap.", "The transition across r²SCAN's least direct gap is weak: its Kane energy 2|p|²/m is 0.01 eV, as a mean over polarisations. No transition at that point up to 3.0 eV higher has a mean Kane energy of 1 eV.", "The polarisations' onsets lie close together: their spread, from where one reaches 1 per μm to where all do, is 0.04 eV.", "Up to 9 eV, the mean ε₂, smoothed, has peaks of 5.9 at 3.0 eV, 8.0 at 5.6 eV and 7.7 at 8.6 eV.", "Light of 589 nm lies above the direct gap, so the index there is the real part of a complex one, which we haven't tested and which can change fast with the wavelength. The mean index doesn't rise from 656 nm to 486, where it is 3.36 and 3.15, so it has no Abbe number.", "Sunlight (AM1.5G) offers 17.7 mA/cm² above the band gap of 1.87 eV, of which a film 500 nm thick on a mirror, with no reflection at its front, absorbs 17.1. With only the radiative loss of a perfect absorber with that gap, a film's efficiency would be 24.8%.", "The remaining notes are on the crystal's structure and ground state.", "Without a U, the gap in r²SCAN of a compound with moments on an open d shell can be several times too narrow."]}, "run_times": {"this_property": ["HSE06 single point with band energies (32 atoms, 18 k-points, bands at 7 k-points, spin-polarised): 3.2 min on 32 vCPUs (AMD EPYC).", "r²SCAN single point with independent-particle optics, 2 runs (32 atoms, 64 k-points, spin-polarised): 3.2 min (1 k-point for the optics, 54 empty bands) and 1.7 h (126 empty bands) on 16 vCPUs (AMD EPYC).", "Together these used 30 vCPU-hours."]}}